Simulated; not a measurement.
{"material": "amorphous C₅₆H₄₄ at 2.308 g/cm³", "nominal_atomic_percent": {"C": 56.0, "H": 44.0}, "how_its_cells_were_made": "Learned potentials (NEPs) cooled 6 melts of about 146 atoms (starting temperature 4000 K) at 8.8 K/ps, at the stated density. Of several coolings of each, the amorphous one of lowest energy was annealed by the learned potential PET-MAD. The amorphous ones were 6 from NEP89. VASP, in r²SCAN+rVV10 without spin, then relaxed each glass's atoms at 0 K. Springs hindered gas molecules from forming while it was hot. The density is an input. So fast a quench leaves far more dangling bonds than a real film has, and the composition may really crystallise or unmix.", "cells": 6, "density": {"method": "It's an input.", "g_per_cm3": 2.31}, "pressure": {"method": "The static pressure at that density, in r²SCAN+rVV10 by our DFT code.", "known_error": "It was within 1.5 GPa of VASP's in 19 films. It depends on the quench, and isn't a prediction of a deposited film's stress.", "caution": "Some of these results are doubtful; see the notes after them.", "gpa": 25.4, "notes_on_the_results": {"caution": ["At this density the quenched network is strongly compressed, so the values below aren't those of a film that is free of stress."]}}, "thermal_conductivity": {"method": "Calculated by the harmonic theory of Allen and Feldman, in r²SCAN+rVV10 without spin, by our plane-wave PAW DFT code. That relaxed each cell's atoms again at its volume, to 0.003 eV/Å, and found its force constants by perturbation theory, at 500 eV and the k-point (¼, ¼, ¼). They were interpolated to 4×4×4 wavevectors, with the long-ranged forces of the Born charges. Those forces are left out in cells 1, 3, 4 and 5, where the filled and empty levels at that k-point, which may be a defect's, lie within 0.5 eV, and the levels there are smeared by 0.05 eV. A mode's diffusivity sums its couplings to the others by the heat flux, and we gave that sum's delta function a Gaussian's standard deviation of 2.7 meV, which is four spacings of the lower half of the modes. The modes have Bose–Einstein statistics, and the structure is frozen at every temperature. Anharmonicity, the long free paths of sound waves, any electrons' heat and a film's interfaces are left out.", "known_error": "It failed its check, and can read far too low. For 17 films of silicon nitride, silicon and carbon at room temperature, it gave a median 0.7 of the measured value, and 0.4 to 1.0 for eight in ten. It told them apart no better than one constant does. Hydrogenated silicon came out at a third of the measured value, and a bulk diamond-like carbon at under a tenth. Three carbon films read 0.8 to 1.5 at room temperature, and 0.4 to 0.9 at 100 K.", "numerical_tests": "In tests on ten networks' cells, more k-points moved the value at 300 K by 1% or less, and the Born charges' forces by up to 3%. Twice the atoms raised silicon's by 11%. VASP's force constants, with our own sum, agreed within about 1% in one cell.", "cautions": ["Some of these results are doubtful; see the notes after them."], "at_300_k_w_per_m_k": 1.38, "its_standard_error_over_the_cells": 0.03, "by_cell_at_300_k_w_per_m_k": {"1": 1.37, "2": 1.49, "3": 1.33, "4": 1.4, "5": 1.4, "6": 1.31}, "thermal_diffusivity_at_300_k_mm2_per_s": 0.695, "by_temperature_w_per_m_k": {"100 K": 0.397, "150 K": 0.692, "200 K": 0.958, "250 K": 1.19, "300 K": 1.38, "400 K": 1.69, "500 K": 1.9, "600 K": 2.06}, "notes_on_the_results": {"cautions": ["In cell 1, halving or doubling the Gaussian changes the value at 300 K by 10%.", "In every cell, halving or doubling the Gaussian changes the value at 100 K by 21 to 30%."]}}, "minimum_thermal_conductivity": {"method": "Cahill and Pohl's formula, for comparison, with the speeds of sound from Voigt's averages of VASP's r²SCAN+rVV10 elastic constants. For those a learned potential proposed how the ions follow a strain.", "known_error": "For 17 films, the value at 300 K was a median 0.75 of the measured one, and 0.55 to 1.5 for eight in ten. It told them apart no better than one constant does.", "longitudinal_and_transverse_speeds_km_per_s": [12.7, 7.02], "at_300_k_w_per_m_k": 2.1, "at_high_temperature_w_per_m_k": 5.0}, "thermodynamics": {"method": "Our harmonic sums over the same r²SCAN+rVV10 modes of our DFT code, at constant volume.", "known_error": "They weren't checked against measurements. They leave out anharmonicity, expansion, the glass transition and the configurational entropy.", "heat_capacity_j_per_g_k": {"100 K": 0.13, "150 K": 0.285, "200 K": 0.464, "250 K": 0.658, "300 K": 0.863, "400 K": 1.26, "500 K": 1.61, "600 K": 1.89}, "vibrational_entropy_at_300_k_j_per_k_and_mole_of_atoms": 3.6, "zero_point_energy_mev_per_atom": 244.0}, "vibrations": {"method": "Our sums over the same harmonic r²SCAN+rVV10 modes and Allen–Feldman diffusivities of our DFT code, with the cells pooled. A participation ratio is 1 where all atoms share a mode's energy equally.", "known_error": "They weren't checked against measurements. In four cells of various glasses, VASP's wavenumbers agreed within about 5 cm⁻¹ (root mean square). So small a cell describes the lowest band poorly, and overstates a localised mode's participation ratio.", "columns": ["per cent of the modes", "their mean diffusivity in mm²/s", "per cent of the conductivity at 300 K", "their mean participation ratio at Γ", "per cent of the infrared intensity at Γ, by the Born charges of cells 2 and 6"], "by_wavenumber_per_cm": {"0 to 200": [1.9, 1.896, 20.4, 0.26, 0.4], "200 to 400": [7.5, 0.957, 35.1, 0.34, 2.7], "400 to 600": [9.9, 0.668, 24.4, 0.39, 5.9], "600 to 800": [9.6, 0.481, 11.6, 0.36, 10.0], "800 to 1000": [9.6, 0.307, 4.4, 0.34, 8.6], "1000 to 1200": [12.9, 0.225, 2.5, 0.34, 8.7], "1200 to 1400": [19.8, 0.16, 1.4, 0.32, 17.1], "1400 to 1600": [12.0, 0.073, 0.2, 0.16, 13.8], "1600 to 1800": [2.1, 0.016, 0.0, 0.04, 5.6], "1800 to 2000": [0.1, 0.0, 0.0, 0.02, 0.0], "2600 to 2800": [0.1, 0.06, 0.0, 0.02, 0.0], "2800 to 3000": [0.6, 0.001, 0.0, 0.01, 6.7], "3000 to 3200": [6.8, 0.004, 0.0, 0.01, 13.5], "3200 to 3400": [6.2, 0.003, 0.0, 0.01, 5.9], "3400 to 3600": [0.9, 0.001, 0.0, 0.01, 1.1]}}, "run_times": ["r²SCAN+rVV10 relaxation, perturbation theory and Allen–Feldman sums in our DFT code, 4 runs (145 to 146 atoms): 463 to 545 s each on 16 vCPUs (AMD EPYC).", "r²SCAN+rVV10 relaxation, perturbation theory with a field and Allen–Feldman sums in our DFT code, 2 runs (146 atoms): 615 to 644 s each on 16 vCPUs (AMD EPYC)."]}